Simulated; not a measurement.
{"formula": "RbMgBrCl2", "space_group": "P4/mmm", "property": "electric field gradients and quadrupole couplings", "method": {"name": "r²SCAN+rVV10", "program": "dft", "known_error": "In our tests on 74 crystals, 83 quadrupole couplings of various elements lay typically 10% from the measured ones, and within 25% four times in five, though small ones can be far off."}, "notes": ["The gradients are for atoms at rest. Vzz is the tensor's principal value of largest size. A coupling is the size of eQVzz/h, for the isotope's tabulated quadrupole moment Q (Stone, IAEA, INDC(NDS)-0833, 2021).", "The remaining notes are on the crystal's structure and ground state.", "The gap of a halide in r²SCAN+rVV10 is typically 25 to 35% too narrow, by our tests."], "values": {"sites": {"Rb": {"Vzz_1e21_V_per_m2": 0.94, "asymmetry": 0.0, "isotope": "87Rb", "quadrupole_coupling_size_MHz": 3.04, "highest_NQR_line_MHz": 1.52}, "Mg": {"Vzz_1e21_V_per_m2": 0.51, "asymmetry": 0.0, "isotope": "25Mg", "quadrupole_coupling_size_MHz": 2.45, "highest_NQR_line_MHz": 0.734}, "Br": {"Vzz_1e21_V_per_m2": 16.4, "asymmetry": 0.0, "isotope": "79Br", "quadrupole_coupling_size_MHz": 123, "highest_NQR_line_MHz": 61.3}, "Cl": {"Vzz_1e21_V_per_m2": 8.72, "asymmetry": 0.11, "Vzz_axis": "at right angles to c (towards a neighbouring Mg)", "isotope": "35Cl", "quadrupole_coupling_size_MHz": 17.2, "highest_NQR_line_MHz": 8.63}}}, "structure": {"cell": {"a": 4.971, "c": 5.316}, "sites": [["Rb", "1a", 0, 0, 0], ["Mg", "1d", 0.5, 0.5, 0.5], ["Br", "1c", 0.5, 0.5, 0], ["Cl", "2e", 0, 0.5, 0.5]], "relaxed_in": "r²SCAN+rVV10", "starting_structure": "a calculated one from the Alexandria database"}, "ground_state": {"method": "r²SCAN+rVV10", "program": "dft", "energy_above_hull_meV_per_atom": 17, "magnetic_order": "none"}, "notes_on_the_results": {"notes": ["Among the atoms of Cl, Vzz lies along 2 different directions.", "By Löwdin's projections, Cl's p orbital along the axis of Vzz holds 1.87 electrons, and the two across it 1.96 each on average. These counts move charge from anions to cations, so they compare only between sites with like neighbours, and to about 0.03 electron. In our tests an imbalance of under 0.2 electron followed the gradient poorly."]}, "run_times": {"this_property": ["r²SCAN+rVV10 single point with electric field gradients (5 atoms, 288 k-points): 6 s on 4 vCPUs (Intel Xeon).", "r²SCAN+rVV10 single point (5 atoms, 288 k-points): 7 s on 4 vCPUs (Intel Xeon).", "Together these used 52 vCPU-seconds."]}}